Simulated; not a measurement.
{"formula": "C10H9ClO3", "space_group": "P-1", "property": "orbital make-up of the electronic states", "method": {"name": "r²SCAN+rVV10, with Löwdin's projections of the states", "program": "our DFT code", "known_error": "In our tests on 61 crystals, our DFT code and VASP agreed within 0.05 eV on a centre and 1 point on a share nine times in ten, but another choice of orbitals often changes a share by 10 to 60% of itself, and typically moves a centre by 0.1 eV, or by 0.3 for an early metal's d and 0.7 for a metal's p."}, "notes": ["Our DFT code projects the states on free atoms' orbitals, made orthogonal by Löwdin's method, and our own script averages over energy, so counts and shares are approximate.", "A shell's centre is the mean energy of the middle 80% of its filled states, over all its element's atoms, and its marks are the means around their 10% and 90% points. Its count includes its share of the bonds, so a formally empty shell has one too.", "What a shell has below the lowest energy that is counted, as in the 2s bands of N, O and F, is left out, so its count can be short.", "Energies are from the valence-band top, and states are counted down to −12 eV. A shell may have gaps between its marks, so its centre is a mean and needn't be a level. Weight in a distant band can pull a mark far out, and the centre too.", "The shares of the highest filled and the lowest empty state are means over any states that are degenerate with them. Those within 0.3 eV can differ, since a flatter band nearby can outweigh that state.", "The rest of the states lies in shells that aren't named, such as most elements' outer s, or in no orbital, as between the atoms.", "The remaining notes are on the crystal's structure and ground state.", "In a crystal of molecules, the gap in r²SCAN+rVV10 was typically 35 to 45% narrower than by G₀W₀ in our tests."], "structure": {"cell": {"a": 4.951, "b": 7.838, "c": 11.799, "alpha": 99.82, "beta": 88.74, "gamma": 101.4}, "sites": [["C", "2i", 0.0073, 0.0586, 0.3263], ["C", "2i", 0.0563, 0.7789, 0.6665], ["C", "2i", 0.1357, 0.1051, 0.748], ["C", "2i", 0.2193, 0.0391, 0.4047], ["C", "2i", 0.2462, 0.7205, 0.7346], ["C", "2i", 0.3231, 0.7975, 0.8487], ["C", "2i", 0.3515, 0.5696, 0.6848], ["C", "2i", 0.3889, 0.4132, 0.1421], ["C", "2i", 0.4624, 0.4936, 0.2542], ["C", "2i", 0.5016, 0.7312, 0.91], ["H", "2i", 0.0439, 0.3213, 0.4027], ["H", "2i", 0.1603, 0.217, 0.7032], ["H", "2i", 0.2301, 0.9051, 0.8911], ["H", "2i", 0.2448, 0.4636, 0.095], ["H", "2i", 0.3349, 0.0928, 0.779], ["H", "2i", 0.3334, 0.3856, 0.5502], ["H", "2i", 0.374, 0.6048, 0.2946], ["H", "2i", 0.4182, 0.8718, 0.4485], ["H", "2i", 0.4428, 0.2089, 0.002], ["O", "2i", 0.2697, 0.8785, 0.3924], ["O", "2i", 0.2669, 0.4947, 0.5769], ["O", "2i", 0.3452, 0.1607, 0.4782], ["Cl", "2i", 0.0591, 0.829, 0.1244]], "relaxed_in": "r²SCAN+rVV10", "starting_structure": "a measured one from the Crystallography Open Database"}, "values": {"filled_shells": {"C 2p": {"electrons_per_atom": 2.7, "centre_eV": -5.01, "lower_mark_eV": -9.2, "upper_mark_eV": -1.1}, "H 1s": {"electrons_per_atom": 0.6, "centre_eV": -5.99, "lower_mark_eV": -10.0, "upper_mark_eV": -2.9}, "O 2p": {"electrons_per_atom": 4.6, "centre_eV": -4.86, "lower_mark_eV": -9.2, "upper_mark_eV": -2.0}, "Cl 3p": {"electrons_per_atom": 5.1, "centre_eV": -2.65, "lower_mark_eV": -5.6, "upper_mark_eV": -1.7}}, "shares_within_0.3_eV_of_the_valence_band_top_percent": {"C 2p": 75, "O 2p": 21, "Cl 3p": 2, "H 1s": 1, "the rest": 1}, "shares_within_0.3_eV_of_the_conduction_band_bottom_percent": {"C 2p": 80, "O 2p": 14, "Cl 3p": 2, "the rest": 4}, "shares_of_the_highest_filled_state_percent": {"C 2p": 73, "O 2p": 21, "Cl 3p": 4, "H 1s": 1, "the rest": 1}, "shares_of_the_lowest_empty_state_percent": {"C 2p": 77, "O 2p": 17, "Cl 3p": 1, "H 1s": 1, "the rest": 5}}, "ground_state": {"method": "r²SCAN+rVV10", "program": "our DFT code", "energy_above_hull_meV_per_atom": 209, "magnetic_order": "none"}, "notes_on_the_results": {"notes": ["The remaining notes are on the crystal's structure and ground state.", "Its volume ends 5% smaller than in the measured structure from which it began. The calculation leaves out thermal and zero-point expansion."]}, "run_times": {"this_property": ["Our DFT code, r²SCAN+rVV10 single point with density of states (46 atoms, 60 k-points, 480-point k-mesh for the density of states): 95 s on 16 vCPUs (AMD EPYC)."]}}